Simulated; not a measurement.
{"formula": "Ba3Sr3Zn4", "space_group": "Amm2", "property": "electric field gradients and quadrupole couplings", "method": {"name": "r²SCAN", "program": "dft", "known_error": "In our tests on 74 crystals, none a known magnet or with a U, 83 quadrupole couplings lay typically 10% from the measured ones, but small ones can be far off, and in four salts with nearly degenerate d orbitals Fe's Mössbauer splittings were mostly 1.6 to 3 times too large."}, "notes": ["The gradients are for atoms at rest. Vzz is the tensor's principal value of largest size. A coupling is the size of eQVzz/h, for the isotope's tabulated quadrupole moment Q (Stone, IAEA, INDC(NDS)-0833, 2021). A site's number counts its element's sites in the structure's order.", "The remaining notes are on the crystal's structure and ground state.", "r²SCAN can give a metal moments that are too large, or that the real one lacks, and can choose the wrong order."], "caution": "Some of these results are doubtful; see the notes after them.", "structure": {"cell": {"a": 5.341, "b": 11.824, "c": 11.99}, "sites": [["Ba", "2a", 0, 0, 0], ["Ba", "4d", 0, 0.173, 0.33], ["Sr", "2a", 0, 0, 0.6573], ["Sr", "4e", 0.5, 0.2473, 0.5806], ["Zn", "2b", 0.5, 0, 0.2243], ["Zn", "2b", 0.5, 0, 0.4399], ["Zn", "4e", 0.5, 0.1058, 0.8249]], "relaxed_in": "r²SCAN", "starting_structure": "a calculated one from the Alexandria database"}, "values": {"sites": {"Ba1": {"Vzz_1e21_V_per_m2": 8.6, "asymmetry": 0.64, "isotope": "137Ba", "quadrupole_coupling_size_MHz": 49.1, "highest_NQR_line_MHz": 26.1}, "Ba2": {"Vzz_1e21_V_per_m2": -7.28, "asymmetry": 0.69, "isotope": "137Ba", "quadrupole_coupling_size_MHz": 41.5, "highest_NQR_line_MHz": 22.4}, "Sr1": {"Vzz_1e21_V_per_m2": 2.43, "asymmetry": 0.82, "isotope": "87Sr", "quadrupole_coupling_size_MHz": 17.9, "highest_NQR_line_MHz": 2.82}, "Sr2": {"Vzz_1e21_V_per_m2": 2.18, "asymmetry": 0.19, "isotope": "87Sr", "quadrupole_coupling_size_MHz": 16.1, "highest_NQR_line_MHz": 2.67}, "Zn1": {"Vzz_1e21_V_per_m2": 1.36, "asymmetry": 0.63, "Vzz_axis": "along b", "isotope": "67Zn", "quadrupole_coupling_size_MHz": 4.02, "highest_NQR_line_MHz": 1.13}, "Zn2": {"Vzz_1e21_V_per_m2": 2.01, "asymmetry": 0.57, "Vzz_axis": "along b", "isotope": "67Zn", "quadrupole_coupling_size_MHz": 5.92, "highest_NQR_line_MHz": 1.68}, "Zn3": {"Vzz_1e21_V_per_m2": 1.94, "asymmetry": 0.9, "isotope": "67Zn", "quadrupole_coupling_size_MHz": 5.74, "highest_NQR_line_MHz": 1.54}}}, "ground_state": {"method": "r²SCAN", "program": "dft", "energy_above_hull_meV_per_atom": 58, "magnetic_order": "ferromagnetic", "kind_of_order_is_decided_in_this_method": false}, "notes_on_the_results": {"notes": ["The run for the nuclei lost most of the crystal's weak moments, so its values aren't those of the magnetic state.", "At Ba1, Ba2, Sr1 and Sr2, a coarser mesh of k-points may change the gradient by up to a quarter, or by 0.04 × 10²¹ V/m² where it is small.", "Where the asymmetry is near 1, Vzz's sign and axis say little.", "The remaining notes are on the crystal's structure and ground state.", "The magnetic order is undecided, since a rougher run with opposed spins, which are slight within the atomic spheres, ended near or below parallel spins and wasn't followed up.", "A distortion to a lower symmetry strains the crystal by up to 0.2% and shifts atoms by up to 0.02 Å, which is averaged out in the structure that is given."]}, "run_times": {"this_property": ["r²SCAN single point with electric field gradients (10 atoms, 1,078 k-points, spin-polarised): 11 min on 32 vCPUs (AMD EPYC).", "r²SCAN single point with electric field gradients (10 atoms, 480 k-points, spin-polarised): 11 min on 16 vCPUs (AMD EPYC).", "Together these used 8.7 vCPU-hours."]}}